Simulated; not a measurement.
{"formula": "La3Pd", "space_group": "Pnma", "property": "electric field gradients and quadrupole couplings", "method": {"name": "r²SCAN", "program": "our DFT code", "known_error": "In our tests on 74 crystals, 83 quadrupole couplings of various elements lay typically 10% from the measured ones, and within 25% four times in five, though small ones can be far off."}, "notes": ["The gradients are for atoms at rest. Vzz is the tensor's principal value of largest size. A coupling is the size of eQVzz/h, for the isotope's tabulated quadrupole moment Q (Stone, IAEA, INDC(NDS)-0833, 2021). A site's number counts its element's sites in the structure's order.", "The gradient at Pd is what is left of large parts that cancel. In our repeats of gradients over 0.3 × 10²¹ V/m² that passed our other checks, our DFT code's and VASP's sizes differed by over a quarter at 3 of 36 sites of Pd and 12 of 55 of Pt."], "caution": "Some of these results are doubtful; see the notes after them.", "structure": {"cell": {"a": 7.334, "b": 10.387, "c": 6.769}, "sites": [["La", "4c", 0.0211, 0.25, 0.1459], ["La", "8d", 0.1687, 0.061, 0.6717], ["Pd", "4c", 0.3752, 0.25, 0.9223]], "relaxed_in": "r²SCAN", "starting_structure": "a guess, made by putting other elements into another crystal's structure, and relaxing or resizing it with learned potentials"}, "values": {"sites": {"La1": {"Vzz_1e21_V_per_m2": -9.74, "asymmetry": 0.68, "Vzz_axis": "towards a neighbouring Pd", "isotope": "139La", "quadrupole_coupling_size_MHz": 48.5, "highest_NQR_line_MHz": 9.88}, "La2": {"Vzz_1e21_V_per_m2": -5.07, "asymmetry": 0.82, "Vzz_axis": "at 41° to its shortest bond (to Pd)", "isotope": "139La", "quadrupole_coupling_size_MHz": 25.3, "highest_NQR_line_MHz": 5.02}, "Pd": {"Vzz_1e21_V_per_m2": 10.5, "asymmetry": 0.0, "isotope": "105Pd", "quadrupole_coupling_size_MHz": 168, "highest_NQR_line_MHz": 50.4}}}, "ground_state": {"method": "r²SCAN", "program": "our DFT code", "energy_above_hull_meV_per_atom": 8, "magnetic_order": "none"}, "notes_on_the_results": {"notes": ["At Pd, a coarser mesh of k-points may change the gradient by up to a quarter, or by 0.04 × 10²¹ V/m² where it is small.", "Where the asymmetry is near 1, Vzz's sign and axis say little."]}, "run_times": {"this_property": ["Our DFT code, r²SCAN single point with electric field gradients, 2 runs (16 atoms): 19 s (180 k-points) and 32 s (392 k-points) on 16 vCPUs (AMD EPYC)."]}}